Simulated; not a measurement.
{"series": "Scattering at the faces of Mo (bcc), with a thin quenched layer of MoO2", "what_changes": "the face", "about": "These values are gathered from the members' own records, and the series may have further members that aren't given here. A pair of members is compared in the methods that have both. The methods disagree on it if two put it in opposite orders, each by more than any stated margin, and it's otherwise too close to tell if one is within that margin. Signs are counted likewise. A percentage is null where the mean size is within the margin. Agreement between methods doesn't show that they're right.", "quantities": [{"quantity": "drift_lost", "methods_and_checks": ["Plane-wave PAW DFT in the DFT code gave the probabilities with which the face reflects each Bloch state at the Fermi level of a half-infinite crystal into each other one. Boltzmann's equation then gave what that costs a current along the face, with the crystal's own band velocities and one mean free path for all states. Nothing is fitted. Structures were relaxed in r²SCAN (with rVV10 under a sheet), in cells about 1 nm wide, but for steps and ordered layers. A learned potential first relaxed any defects and roughness, and annealed or melted any cover that was laid at random, which may have ordered. All methods share those structures. Faces and their endings were chosen by their geometry, and not by their energies. drift_lost is 0 for a face that keeps every electron's velocity along it, and 1 for a diffuse one, and it passes 1 where electrons are turned back. One minus it is the specularity that gives a thick film the same resistivity under Fuchs' boundary condition on this crystal's own Fermi surface. That isn't the one that the free-electron formula would fit, nor the share that keeps its wavevector. The added resistivity times the thickness is for one such face on a film that is much thicker than the mean free path, and doesn't depend on that path. Both are means over the current's directions in the face, unless one is named. A point defect's cross-section is the rise in drift_lost over the flat bare face's, times the area for each defect. The atoms are frozen. Left out are roughness on scales beyond the cell, any conduction by surface states or by a covering layer itself, collisions while an electron lingers at the face, and a thin film's own quantised bands. This method missed its lab check. The main method differed from 14 measured rises in resistivity of thin single-crystal films, of 6 elemental metals, by a factor of 1.8 on average (all too low), with a guessed roughness or cover and the other face diffuse. In the one magnet it was over fourfold too low. It differed from 12 measured effects of covering or roughening a face by a factor of 2.0 on average, and on differences between one metal's covers did hardly better than predicting none. Nearly all of those measurements are from one laboratory. No compound has a firm check. Earlier calculations of scattering at faces missed too. For adsorbates in eight small cells, a cutoff of 570 eV, a thicker slab and a denser self-consistent mesh each moved drift_lost by at most 1.5%, four times the summed k-points by at most 3% (but one bare face's by 7%), and a deeper and finer relaxation by at most 6%. Cells 1.5 times as wide moved it by at most 3% for four rough faces and by +13% for an oxidised one, and raised four lone adsorbates' cross-sections by 0 to 23%. A smearing of 0.2 eV can itself change a face's reflections. Quantum wave packets, in tight-binding models fitted to DFT, were run on wide unrelaxed films 4 to 10 nm thick, with a lifetime of 15 fs. Their rise over the bulk's resistivity was the following multiple of this model's for the same finite film: 1.07 to 1.4 for rough Cu(111) and Cu(100), 1.4 to 1.6 for rough Rh(111), 1.6 to 2.4 for rough Mo(100), 0.8 to 0.9 for flat Cu(111), 1.2 to 1.3 for flat Rh(111), and 1.6 to 1.9 for flat Mo(100). On flat Cu(100) they gave a rise of 2 to 4%, where this model gives under 0.5%."], "members": [{"member": "Mo(110)"}, {"member": "Mo(100)"}, {"member": "Mo(211)", "note": "Its own record has a doubt.", "r²SCAN": 0.69, "PBEsol": 0.716, "LAK": 0.691}, {"member": "Mo(111)", "r²SCAN": 0.745, "PBEsol": 0.748, "LAK": 0.743}]}, {"quantity": "one face's added resistivity times the film's thickness, in µΩ cm nm", "methods_and_checks": ["Plane-wave PAW DFT in the DFT code gave the probabilities with which the face reflects each Bloch state at the Fermi level of a half-infinite crystal into each other one. Boltzmann's equation then gave what that costs a current along the face, with the crystal's own band velocities and one mean free path for all states. Nothing is fitted. Structures were relaxed in r²SCAN (with rVV10 under a sheet), in cells about 1 nm wide, but for steps and ordered layers. A learned potential first relaxed any defects and roughness, and annealed or melted any cover that was laid at random, which may have ordered. All methods share those structures. Faces and their endings were chosen by their geometry, and not by their energies. drift_lost is 0 for a face that keeps every electron's velocity along it, and 1 for a diffuse one, and it passes 1 where electrons are turned back. One minus it is the specularity that gives a thick film the same resistivity under Fuchs' boundary condition on this crystal's own Fermi surface. That isn't the one that the free-electron formula would fit, nor the share that keeps its wavevector. The added resistivity times the thickness is for one such face on a film that is much thicker than the mean free path, and doesn't depend on that path. Both are means over the current's directions in the face, unless one is named. A point defect's cross-section is the rise in drift_lost over the flat bare face's, times the area for each defect. The atoms are frozen. Left out are roughness on scales beyond the cell, any conduction by surface states or by a covering layer itself, collisions while an electron lingers at the face, and a thin film's own quantised bands. This method missed its lab check. The main method differed from 14 measured rises in resistivity of thin single-crystal films, of 6 elemental metals, by a factor of 1.8 on average (all too low), with a guessed roughness or cover and the other face diffuse. In the one magnet it was over fourfold too low. It differed from 12 measured effects of covering or roughening a face by a factor of 2.0 on average, and on differences between one metal's covers did hardly better than predicting none. Nearly all of those measurements are from one laboratory. No compound has a firm check. Earlier calculations of scattering at faces missed too. For adsorbates in eight small cells, a cutoff of 570 eV, a thicker slab and a denser self-consistent mesh each moved drift_lost by at most 1.5%, four times the summed k-points by at most 3% (but one bare face's by 7%), and a deeper and finer relaxation by at most 6%. Cells 1.5 times as wide moved it by at most 3% for four rough faces and by +13% for an oxidised one, and raised four lone adsorbates' cross-sections by 0 to 23%. A smearing of 0.2 eV can itself change a face's reflections. Quantum wave packets, in tight-binding models fitted to DFT, were run on wide unrelaxed films 4 to 10 nm thick, with a lifetime of 15 fs. Their rise over the bulk's resistivity was the following multiple of this model's for the same finite film: 1.07 to 1.4 for rough Cu(111) and Cu(100), 1.4 to 1.6 for rough Rh(111), 1.6 to 2.4 for rough Mo(100), 0.8 to 0.9 for flat Cu(111), 1.2 to 1.3 for flat Rh(111), and 1.6 to 1.9 for flat Mo(100). On flat Cu(100) they gave a rise of 2 to 4%, where this model gives under 0.5%."], "members": [{"member": "Mo(110)"}, {"member": "Mo(100)"}, {"member": "Mo(211)", "note": "Its own record has a doubt.", "r²SCAN": 7.92, "PBEsol": 7.98, "LAK": 8.19}, {"member": "Mo(111)", "r²SCAN": 8.6, "PBEsol": 8.41, "LAK": 8.83}]}]}